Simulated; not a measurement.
{"step": "Si2H6* + F* → SiH3SiH2* + HF*", "covered_by": "F*, 16 in the cell, or 10.1 a nm²", "face": "MnP-type RhSi(011)", "about": "Part of a network of reactions for the thermal atomic layer deposition of RhSi on itself. The slab was cut from the crystal at rev-vdW-DF2's lattice (a = 5.570, b = 3.107, c = 6.393 Å), and is 7.0 Å thick, with its lowest 50% of atoms held and Si outermost. In rev-vdW-DF2 it had the lowest surface energy of 38 endings of 9 low-index faces that aren't polar, each in its smallest cell, at chemical potentials midway between those of the film's equilibria with its two neighbouring solids. In rev-vdW-DF2's tests of this slab with Cl, CO and an adatom, a finer k-mesh than the energies' moved an energy of adsorption by up to 0.02 eV (1.2%), and more held layers by 0.05 eV (3.8%), where the percentages are of those energies' mean size. The film is taken to be this form of the crystal, though it may grow in another, or be amorphous.", "method": "Plane-wave PAW DFT in our DFT code. rev-vdW-DF2 made the structures and vibrations, from starts that learned potentials proposed, and r²SCAN+rVV10, optB88-vdW and RPBE are single points on those structures. optB88-vdW is close kin to rev-vdW-DF2, so their agreement shows little. RPBE has no dispersion, so it binds large fragments too weakly, to the slab and to each other. A star marks what is adsorbed. Energies are electronic, with no zero-point energy unless they say so. PET-MAD ran with D3 dispersion. The slab is Rh48Si48, with its lowest 48 atoms held, in a cell of 1.58 nm² by 27.5 Å, with a dipole correction. Its k-mesh is 2×2 shifted for structures and 2×2 shifted for energies, which are extrapolated from a Gaussian smearing of 0.2 eV. Each energy had a search for lower electronic states. rev-vdW-DF2's also tested for a magnet, and the other methods have spin only where it found one. In a bond or a structure the slab's atoms are marked (s) and the layer's (l), and z is from the slab's highest atom under the layer alone. Atoms count as bonded within 1.22 times the sum of their covalent radii plus 0.1 Å, and hollows of different stacking aren't told apart. Wavenumbers are with the slab held still, so by the reduced mass the stretch of a bond to one of its atoms is too low, by up to about half where that atom is much the lighter. The layer is held still too, so the stretch of a heavy atom's bond to one of its light atoms can be several times too low. The layer's copies are spectators, and whatever the equation names is added to them. Every structure has that same count, which stay whole on the slab but are arranged anew, and its energy is taken against the layer alone, as its own search arranged it, which needn't be the lowest way. What is added can squeeze the spectators into the rest of a small cell, which can cost more than on a wide face at this coverage. Only a metal atom that is added, bare or in a complex, may bond to spectators, and not if one of its ligands is their like. Any other bond to one counts as another species, and so as another step. Whether such a layer would form, or last at a process's temperature, isn't tested here. Each reactant and product is at its lowest found, in a cell of its own with the whole layer. But Si2H6* was sought by landing the free molecule, so a lower form may lie behind a barrier. A path may pass through such a form, and the values still count from the given one.", "the_layer_alone_in_rev-vdW-DF2": {"copies_by_their_bonds": {"F to 1 Si": 13, "F to 1 Rh and 1 Si": 3}, "it_rebuilds_the_face": "It moves atoms of the slab by up to about 1.8 Å."}, "search": "The learned potential PET-MAD began 18 scans and 40 guesses with the bonds half made, tried tops in 112 further arrangements of the spectators, and refined the lowest. DFT tried 3 of its lowest paths, and a lower one may exist. Moves between sites, of the spectators too, are taken to be faster than the step.", "known_errors": ["Against 15 barriers of small molecules on Ru, Rh, Ir and NiAl, derived from measurements (three are those of functionals that match molecular beams, one of them RPBE), the mean absolute error was 0.41 eV (46% of the mean size) in rev-vdW-DF2, 0.50 (55%) in r²SCAN+rVV10, 0.35 (39%) in optB88-vdW and 0.16 (18%) in RPBE. On average rev-vdW-DF2 put the 7 from the gas 0.56 eV (77%) too low, the 5 splittings on the surface 0.29 eV (31%) too low and the 3 recombinations 0.28 eV (22%) too high. In rev-vdW-DF2, 29 differences between them of over 0.2 eV (0.87 on average) were 58% off, and 86% had the right sign. So rev-vdW-DF2 missed our pass mark (0.2 eV and 25%, with differences under 50% off and 85% right in sign). RPBE met it. Trends between faces are barely tested. No measured case had a halogen, a precursor or a large ligand, or was on Mo or a silicide.", "That check is of clean faces. Among spectators only two values were checked, water's binding among O on Ru and CO's barrier to burning among O on Rh (with 0.44 of a layer, against the measured 0.5), and the mean absolute error was 0.18 eV (20% of the mean size) in rev-vdW-DF2, 0.33 (37%) in r²SCAN+rVV10, 0.18 (21%) in optB88-vdW and 0.27 (30%) in RPBE. These are too few for a pass.", "A lower arrangement may exist. A fragment that is no step's reactant has seldom had such a start.", "Of 161 random states and tops on covered faces, a search twice as long from another seed found one lower by over 0.1 eV for 29 (18%), by 1.12 eV at most, and only a higher one for 25. It found one for 1 of the 2 that had none.", "In 14 random cases with no spin in the narrower cells, VASP's r²SCAN+rVV10 gave the saddles' heights over their two ends within 0.008 eV of this program's on average (1.0% of their mean size), and 0.04 eV at worst."], "outcome": "The top is a saddle that was converged on DFT's forces, with a negative curvature along its mode. DFT relaxations from its two sides gave the structures before and after it. Those could stop at 0.05 eV/Å, so either may be a shelf and no true minimum.", "top_above_the_reactants_eV": {"covered": {"r²SCAN+rVV10": 3.18, "optB88-vdW": 3.01, "RPBE": 3.0}}, "top_above_the_products_eV": {"covered": {"rev-vdW-DF2": 2.56, "r²SCAN+rVV10": 2.74, "optB88-vdW": 2.42, "RPBE": 2.43, "range": "0.32 eV, 13% of their mean size (0.32 eV without RPBE)"}}, "reaction_energy_eV": {"covered": {"r²SCAN+rVV10": 0.43, "optB88-vdW": 0.59, "RPBE": 0.57, "signs": "agree"}}, "rates": {"about": "By transition-state theory, at kT/h over the highest in free energy of the top and the two sides, with no tunnelling, diffusion or count of equivalent paths. Where two fragments meet, a constant is per site, and is to be multiplied by both coverages. The adsorbate's atoms vibrate harmonically on a rigid slab, with imaginary modes and those under 50 cm⁻¹ raised to that, which understates the entropy of what is loosely bound. They leave out the layer's own vibrations and the entropy of its arrangements.", "°C": [200, 300, 400], "forward": {"rev-vdW-DF2_zero_point_change_to_the_top_eV": -0.09, "rev-vdW-DF2_prefactor_over_the_top_at_300_°C_per_s": "1.2e+13", "log10_rate_constant_per_s": {"rev-vdW-DF2": [-17.5, -12.1, -8.3], "r²SCAN+rVV10": [-19.9, -14.1, -10.0], "optB88-vdW": [-18.2, -12.7, -8.8], "RPBE": [-18.0, -12.5, -8.6], "range": [2.4, 2.0, 1.7], "range_without_RPBE": [2.4, 2.0, 1.7]}}, "backward": {"rev-vdW-DF2_zero_point_change_to_the_top_eV": -0.14, "rev-vdW-DF2_prefactor_over_the_top_at_300_°C_per_s": "2.7e+12", "log10_rate_constant_per_s": {"rev-vdW-DF2": [-13.3, -8.8, -5.6], "r²SCAN+rVV10": [-15.3, -10.4, -7.0], "optB88-vdW": [-11.9, -7.6, -4.6], "RPBE": [-12.0, -7.7, -4.6], "range": [3.4, 2.8, 2.4], "range_without_RPBE": [3.4, 2.8, 2.4]}}}, "in_rev-vdW-DF2": {"apart": {"Si2H6*": "Si to 2 Rh; H to 1 Rh (×2)", "F*": "F to 1 Si", "HF*": "no bond to the slab", "SiH3SiH2*": "Si to 2 Rh; H to 1 Rh"}, "along_the_path": {"before": {"eV_against_the_top_on_the_structures_mesh": -1.52, "parting_Si1–H4_Å": 1.69, "forming_H4–F9_Å": 2.98, "bonded": "Si to 1 Rh; H to 1 Rh; F to 1 Si"}, "top": {"eV_against_the_top_on_the_structures_mesh": 0.0, "parting_Si1–H4_Å": 2.2, "forming_H4–F9_Å": 1.14, "bonded": "Si to 1 Rh; F to 1 Si"}, "after": {"eV_against_the_top_on_the_structures_mesh": -2.41, "parting_Si1–H4_Å": 3.45, "forming_H4–F9_Å": 0.94, "bonded": "Si to 2 Rh; H to 1 Rh"}}, "at_the_top": {"bonds_to_the_slab_Å": {"Si1–Rh(s)": [2.6], "F9–Si(s)": [1.9]}, "own_bonds_Å": {"Si1–H2": 1.49, "Si1–H3": 1.49, "Si1–Si5": 2.35, "Si5–H6": 1.49, "Si5–H7": 1.49, "Si5–H8": 1.5, "H4–F9": 1.14}, "bader_charge_e": 0.01, "bader_charges_e": {"Si1": 1.34, "H2": -0.59, "H3": -0.61, "H4": 0.42, "Si5": 2.1, "H6": -0.63, "H7": -0.63, "H8": -0.63, "F9": -0.76}, "work_function_eV": {"the_layer_alone": 6.79, "with_it": 6.48}, "wavenumbers_cm-1": "512i 62 85 122 140 172 213 242 324 402 421 477 498 560 637 692 741 835 875 914 920 941 2132 2175 2177 2186 2198", "to_the_nearest_spectators_Å": ["H3–F(l) 2.18", "F9–F(l) 2.37", "H2–F(l) 2.45"]}}, "notes": ["The clean face's top is no saddle."], "doubts": ["Some of these results are doubtful; see the notes after them."], "notes_on_the_results": {"doubts": ["Si2H6*, with the layer, moves an atom of the slab by about 1.79 Å, so it doesn't simply lie on the face as that was cut.", "In rev-vdW-DF2 1 of 7 starts of Si2H6* didn't stay as they were. The lowest of those became SiH3SiH2* + H*, 1.13 eV above the given state, which may be short-lived.", "In rev-vdW-DF2 4 of 6 starts of Si2H6* on the clean face didn't stay as they were. The lowest of those became SiH3SiH2* + H*, 0.06 eV above the given state, which may be short-lived.", "F*, with the layer, moves an atom of the slab by about 2.3 Å, so it doesn't simply lie on the face as that was cut.", "HF*, with the layer, moves an atom of the slab by about 1.74 Å, so it doesn't simply lie on the face as that was cut.", "SiH3SiH2*, with the layer, moves an atom of the slab by about 2.11 Å, so it doesn't simply lie on the face as that was cut.", "In rev-vdW-DF2 1 of 6 starts of SiH3SiH2* didn't stay as they were. The lowest of those moved an atom of the surface by 2.7 Å, 1.04 eV below the given state, which may be short-lived.", "The top, with the layer, moves an atom of the slab by about 1.67 Å, so it doesn't simply lie on the face as that was cut."]}, "run_times": ["a search for a fragment's layers with the learned potential PET-MAD (128 atoms): 7,575 s on 16 vCPUs (AMD EPYC).", "anneals by molecular dynamics, and relaxations with a learned potential, and not DFT (112 atoms): 118 s on one shared H100.", "relaxations with a learned potential, and not DFT (112 atoms): 3 s on one shared H100.", "rev-vdW-DF2 relaxation of a slab in our DFT code, 5 runs (112 atoms): 119 to 364 s each on 16 vCPUs (AMD EPYC, Intel Xeon).", "rev-vdW-DF2 single point on a slab in our DFT code, with a search for lower electronic states, 6 runs (112 to 121 atoms): 36 to 1,574 s each on 16 vCPUs (AMD EPYC, Intel Xeon).", "a search for a fragment's poses with the learned potential PET-MAD (104 atoms): 358 s on 16 vCPUs (AMD EPYC).", "a search for a step's saddles with the learned potential PET-MAD, 2 runs (105 to 121 atoms): 3,278 to 6,485 s each on 16 vCPUs (AMD EPYC, Intel Xeon).", "a search for a fragment's poses among spectators with the learned potential PET-MAD (120 atoms): 1,844 s on 16 vCPUs (Intel Xeon).", "rev-vdW-DF2 search for a saddle and its ends in our DFT code, with the learned potential PET-MAD choosing the steps (121 atoms): 11,943 s on 16 vCPUs (Intel Xeon).", "r²SCAN+rVV10 single point on a slab in our DFT code, with a search for lower electronic states, 3 runs (112 to 121 atoms): 177 to 445 s each on 16 vCPUs (AMD EPYC, Intel Xeon).", "optB88-vdW single point on a slab in our DFT code, with a search for lower electronic states, 3 runs (112 to 121 atoms): 39 to 73 s each on 16 vCPUs (AMD EPYC, Intel Xeon).", "RPBE single point on a slab in our DFT code, with a search for lower electronic states, 3 runs (112 to 121 atoms): 34 to 57 s each on 16 vCPUs (AMD EPYC, Intel Xeon).", "rev-vdW-DF2 force constants of an adsorbate by finite differences in our DFT code, 2 runs (121 atoms): 1,571 to 2,128 s each on 16 vCPUs (Intel Xeon)."]}